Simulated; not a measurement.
{"formula": "LaAsS3", "space_group": "P2_1/m", "property": "relaxed structure and formation energy", "method": {"name": "r²SCAN", "program": "dft", "known_error": "On compounds other than oxides and halides in our tests, it missed measured formation enthalpies by 0.06 eV per atom and volumes by 1.6% on average. Its competing phases and elements may have used any of our builds. Put on one zero, their energies agreed within 0.13 meV per atom in nine of ten, but about one magnetic run in fifty ended in another state."}, "notes": ["A learned potential took the relaxation's first steps, and DFT finished it. No distortion of lower symmetry was looked for, except any that an order of spins or orbitals brings, so the crystal may be unstable against one.", "The hull is built from a list of measured and predicted phases of these elements, in the same method. Most of those were relaxed by a learned potential and then loosely by DFT, which in a few left the potential's cell as it was.", "A label such as S1 counts that element's sites, in the structure's order.", "The gap in r²SCAN is typically 20 to 30% too narrow, by our tests."], "caution": "Some of these results are doubtful; see the notes after them.", "structure": {"cell": {"a": 5.384, "b": 6.45, "c": 6.871, "beta": 105.19}, "sites": [["La", "2e", 0.188, 0.25, 0.2894], ["As", "2e", 0.4241, 0.25, 0.8725], ["S", "2e", 0.8405, 0.25, 0.8747], ["S", "4f", 0.2978, 0.5157, 0.662]], "relaxed_in": "r²SCAN", "before_relaxation": {"source": "a guess, made by putting other elements into another crystal's structure, and relaxing or resizing it with learned potentials", "space_group": "P2_1/m", "cell": {"a": 5.36, "b": 6.439, "c": 6.928, "beta": 105.49}, "sites": [["La", "2e", 0.1843, 0.25, 0.289], ["As", "2e", 0.4262, 0.25, 0.8708], ["S", "2e", 0.8455, 0.25, 0.8735], ["S", "4f", 0.3001, 0.5159, 0.6601]]}}, "values": {"formation_energy_eV_per_atom": -1.363, "energy_above_hull_meV_per_atom": 7, "cohesive_energy_eV_per_atom": 4.5, "band_gap_eV": 1.82, "gap_is_direct": true, "least_direct_gap_eV": 1.82, "density_g_per_cm3": 4.47, "volume_Å3_per_atom": 23.03, "magnetic_order": "none", "dimensions_of_bonding": 3, "is_polar": false, "nearest_neighbours_Å": {"As–S": 2.23, "La–S": 2.97}, "neighbours": {"La": "9 S at 2.97 to 3.41 Å and 1 As at 3.43 Å [1 more As at 3.87 Å]", "As": "3 S (2 at 2.23 and 1 at 2.24 Å) and 1 La at 3.43 Å", "S1": "1 As at 2.24 Å and 3 La (1 at 2.97 and 2 at 3.41 Å)", "S2": "1 As at 2.23 Å and 3 La (1 at 3.01, 1 at 3.09 and 1 at 3.11 Å)"}, "lowest_mixture_of_other_formulas": [{"formula": "La4As2S9", "space_group": "Pbcn", "share_of_atoms": 0.75, "formation_energy_eV_per_atom": -1.77, "structure_is_by_analogy": true}, {"formula": "As2S3", "space_group": "P2_1/c", "share_of_atoms": 0.25, "formation_energy_eV_per_atom": -0.168, "structure_is_from": "the Materials Project"}], "energy_above_that_mixture_meV_per_atom": 7}, "notes_on_the_results": {"notes": ["In a separate calculation of its elastic constants at 0 K, a strain lowered the structure's energy, so it came out mechanically unstable. These values are for it undistorted.", "Through its 9 S, La shares edges with 8 La and 3 As, and corners with 2 La and 3 As. Through its 3 S, As shares edges with 3 La, and corners with 3 La.", "The formation energy is relative to double hcp La, black As (not its usual form) and orthorhombic S₈.", "Learned potentials relaxed some other structures of this formula and put them higher, and DFT didn't calculate them, so one may still be lower. The nearest is in space group Pna2_1, and is estimated to lie about 30 meV per atom higher.", "The relaxed crystal is itself among the listed phases, one built by analogy with a form of LaAsO₃.", "No moments survive from a start with parallel spins.", "The band gap is direct, at the zone-boundary point k = (0.5, 0, 0). Here k is in the reciprocal axes of the conventional cell."]}, "run_times": {"relaxation_and_ground_state": ["The learned potential PET-MAD, first guess at the structure, which DFT may not use (10 atoms): 12 s on 4 vCPUs (AMD EPYC).", "r²SCAN single point, 2 runs (10 atoms): 16 s (160 k-points) and 19 s (40 k-points, spin-polarised) on 4 vCPUs (AMD EPYC).", "r²SCAN relaxation (10 atoms, 40 k-points, 7 steps): 21 s on 4 vCPUs (AMD EPYC).", "r²SCAN single point with band energies (10 atoms, 40 k-points, bands at 103 k-points): 9 s on 16 vCPUs (AMD EPYC).", "r²SCAN single point with band energies (10 atoms, 40 k-points, bands at 10 k-points): 9 s on 4 vCPUs (AMD EPYC).", "Together these used 7.5 vCPU-minutes."]}}